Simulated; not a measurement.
{"formula": "LiBa2PtO6", "space_group": "Fm-3m", "property": "refractive index and optical absorption", "method": {"name": "r²SCAN by independent particles, moved to HSE06's gap, without excitons, local fields, phonons or spin–orbit coupling", "program": "dft", "known_error": "Our tests don't cover a spectrum that fails its checks."}, "notes": ["Optical spectrum by independent particles, in the DFT code with r²SCAN, without excitons, local fields, phonons or spin–orbit coupling. Every transition is moved up by 0.63 eV, which makes the least direct gap 0.74 eV, as in HSE06. That is also its band gap.", "The remaining notes are on the crystal's structure and ground state.", "The ground state's two gaps alone don't show whether spin–orbit coupling has inverted the bands.", "The magnetic orders were compared without spin–orbit coupling, which is strong on Pt, and can change which is lowest.", "r²SCAN can choose the wrong magnetic order, or give one to a crystal that really has none."], "caution": "Some of these results are doubtful; see the notes after them.", "structure": {"cell": {"a": 8.112}, "sites": [["Li", "4a", 0, 0, 0], ["Ba", "8c", 0.25, 0.25, 0.25], ["Pt", "4b", 0.5, 0.5, 0.5], ["O", "24e", 0.2627, 0, 0]], "relaxed_in": "r²SCAN", "starting_structure": "a calculated one from the Alexandria database"}, "values": {"refractive_index_at_589_nm": null, "onset_of_direct_absorption_at_1_per_μm_eV": null}, "ground_state": {"method": "r²SCAN", "program": "dft", "energy_above_hull_meV_per_atom": 16, "magnetic_order": "antiferromagnetic"}, "notes_on_the_results": {"notes": ["The unshifted direct gap is under 0.15 eV. The dipoles grow as one over that gap, and a shift doesn't shrink them, so the absorption near the edge can be far too high. So none of the figures in these notes is given as a value.", "The transition across r²SCAN's least direct gap is forbidden or nearly so: its Kane energy 2|p|²/m is under 0.01 eV. No transition at that point up to 3.0 eV higher has a mean Kane energy of 1 eV.", "Averaged over polarisations, absorption reaches 1 per μm (10⁴ cm⁻¹) at 1.15 eV, which is 0.41 eV above the band gap of 0.74 eV, and 10 per μm at 1.32 eV. At 589 nm (2.10 eV) it is 37 per μm. Direct absorption that is under 1 per μm, but can still matter in a thick piece, begins at the least direct gap of 0.74 eV.", "The polarisations' onsets lie close together: their spread, from where one reaches 1 per μm to where all do, is 0.03 eV.", "Up to 8 eV, the mean ε₂, smoothed by 0.1 eV, has peaks of 21 at 1.5 eV, 0.87 at 3.8 eV, 4.3 at 6.1 eV and 5.4 at 7.3 eV.", "With the ions held, the mean permittivity is 10.45 in the static limit, for a long-wave index of 3.23 and a birefringence of 0.040. At 589 nm the mean refractive index is 2.78, with a birefringence of 0.849. That photon's energy lies above the direct gap, so the index there is the real part of a complex one, and can change fast with the wavelength. The mean index doesn't rise from 656 nm to 486, where it is 2.55 and 1.67, so it has no Abbe number.", "Sunlight (AM1.5G) offers 58.2 mA/cm² above the band gap of 0.74 eV, of which a film 500 nm thick on a mirror, with no reflection at its front, absorbs 45.4. With only the radiative loss of a perfect absorber with that gap, the film's efficiency would be 19.1%.", "The shift exceeds the gap that it corrects, so the strength of the absorption near the edge is uncertain. In a magnet one shift for all transitions is crude, and those within an ion's own shell, which colour many such crystals, are missing. Its magnetic order, with its orbitals, has less symmetry than the given structure, and so adds to any difference between polarisations. Domains, or warmth, would average that part out. If p, d or f levels of Pt form a band edge, spin–orbit coupling mixes them, which can brighten a weak or forbidden transition, though not one that parity forbids.", "The order of its spins splits polarisations that the given structure makes alike, so the spread of the onsets is unsure, and the birefringence may owe something to that order.", "HSE06 can hold up moments and open a false gap in a compound of a 4d or 5d metal that is really a metal, as many ruthenates and molybdates are.", "The remaining notes are on the crystal's structure and ground state.", "In its magnetic order, a distortion strains the crystal by up to 0.3%, which is averaged out in the structure that is given.", "Without a U, the gap in r²SCAN of a compound with moments on an open d shell can be several times too narrow."]}, "run_times": {"this_property": ["HSE06 single point, 2 runs (20 atoms, 32 k-points, spin-polarised): 13 to 16 s each on 16 vCPUs (AMD EPYC).", "PBEsol+U single point, 4 runs (20 atoms, 8 k-points, spin-polarised): 8 to 11 s each on 4 vCPUs (Intel Xeon), summing to 41 s.", "PBEsol+U search for the lowest filling of the orbitals (20 atoms, 8 k-points, spin-polarised, light settings): 6 s on 4 vCPUs (Intel Xeon).", "HSE06 single point with band energies (20 atoms, 32 k-points, bands at 3 k-points, spin-polarised): 77 s on 16 vCPUs (Intel Xeon).", "r²SCAN single point with independent-particle optics (20 atoms, 150 k-points, 75-point k-mesh for the optics, 166 bands, k·p interpolation between the k-points, spin-polarised): 49 s on 16 vCPUs (Intel Xeon).", "r²SCAN single point with independent-particle optics (20 atoms, 150 k-points, 1 k-point for the optics, 54 empty bands, spin-polarised): 13 s on 16 vCPUs (AMD EPYC).", "Together these used 48 vCPU-minutes."]}}